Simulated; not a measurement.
{"formula": "Cs2KAgF6", "space_group": "Fm-3m", "property": "effective masses", "method": {"name": "r²SCAN without spin–orbit coupling or phonons, as the bare bands' conductivity masses, averaged over each edge's carriers at 300 K", "program": "The DFT code and BoltzTraP2 26.3.1", "known_error": "We have no test on magnets or on bands as narrow as its electrons' and holes', whose masses depend strongly on the functional, and whose real carriers often hop as small polarons."}, "notes": ["The distance to the next band is the least at one k-point, among the states within 0.1 eV of the edge.", "The masses are averaged over magnetic domains.", "The moments are held in their order, which a real crystal may have lost at 300 K. Another order, even of nearly the same energy, can halve or double a heavy mass.", "Values are capped at 50 mₑ. A heavier mass is only rough, and the interpolation's noise can make it far too light.", "The remaining notes are on the crystal's structure and ground state.", "r²SCAN can choose the wrong magnetic order, or give one to a crystal that really has none."], "caution": "Some of these results are doubtful; see the notes after them.", "structure": {"cell": {"a": 9.211}, "sites": [["Cs", "8c", 0.25, 0.25, 0.25], ["K", "4a", 0, 0, 0], ["Ag", "4b", 0.5, 0.5, 0.5], ["F", "24e", 0.2745, 0, 0]], "relaxed_in": "r²SCAN", "starting_structure": "a measured one from the Crystallography Open Database"}, "values": {"electron_mass_mₑ": "over 50", "electron_density_of_states_mass_mₑ": 25, "effective_density_of_conduction_states_at_300_K_per_cm3": 3.1e+21, "distance_to_the_next_conduction_band_of_its_spin_eV": 0.0, "hole_mass_mₑ": "over 50", "hole_density_of_states_mass_mₑ": 36, "effective_density_of_valence_states_at_300_K_per_cm3": 5.3e+21, "distance_to_the_next_valence_band_of_its_spin_eV": 0.0}, "ground_state": {"method": "r²SCAN", "program": "dft", "energy_above_hull_meV_per_atom": 0, "magnetic_order": "antiferromagnetic"}, "notes_on_the_results": {"notes": ["Electrons: 68 mₑ in all directions. Their density-of-states mass, with all bands and valleys, is 24.7 mₑ. At the edge's own wavevector, the next band of its spin lies 0.06 eV higher. Among the states within 0.1 eV of the edge, that vertical distance falls to zero.", "Holes: 110 mₑ in all directions. Their density-of-states mass, with all bands and valleys, is 35.7 mₑ. At the edge's own wavevector, the next band of its spin lies 0.05 eV lower. Among the states within 0.1 eV of the edge, that vertical distance falls to zero.", "The gap of these bands, 1.54 eV, is well under HSE06's, 3.09, so their edges may be other states than the real ones, or have other shapes.", "The magnetic cell is twice as large as the crystal's primitive cell. That folds the bands, so the next band can be the same one, brought from another wavevector.", "The remaining notes are on the crystal's structure and ground state.", "Without a U, the gap in r²SCAN of a compound with moments on an open d shell can be several times too narrow."]}, "run_times": {"this_property": ["r²SCAN single point with band energies, 5 runs (20 atoms, 108 k-points, spin-polarised): from 7 s (bands at 1 k-point) to 81 s (bands at 320 k-points) on 16 vCPUs (AMD EPYC), summing to 2.9 min.", "BoltzTraP2, band interpolation and Boltzmann transport (20 atoms, 8 bands, 28 irreducible k-points): 4 s on 4 vCPUs (AMD EPYC).", "Together these used 46 vCPU-minutes."]}}